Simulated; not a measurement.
{"material": "amorphous B₀.₇Y₀.₃O₁.₅ on 4H-SiC", "family": "amorphous insulators on GaN and silicon carbide", "design": {"channel": "4H-SiC", "host": "B", "guest": "Y", "share": 0.3, "nitrogen": 0}, "what": "one periodic stack of amorphous B₀.₇Y₀.₃O₁.₅ and 4H-SiC(0001), with two interfaces", "formula": "Y13B31C120H24O78Si120", "method": "Quenched from the melt with the learned potential PET-MAD, and partly relaxed in r²SCAN with the channel's inner planes held. The barriers use this stack's line-up, HSE06 edges for the channel, and dielectric-dependent PBE0 edges for the vibrating glass. The channel is two mirrored halves, whose backs are capped with hydrogen and face each other across a gap.", "check_against_measurements": {"summary": "Barriers for holes were compared with 18 photoemission values from three groups, mostly of simple oxides on GaN. A change of insulator within one group's values was 0.63 eV off, against 1.03 eV for predicting no change, but among the metal oxides alone it was hardly better than predicting no change. Barriers for electrons failed the same check (1.6 eV off, no better than no change), and oxynitrides, the interface's own dipole and the other properties are unchecked.", "properties": {"barrier for holes": {"bar": "missed, with an error in a change of 0.63 eV, where 0.5 was allowed and predicting no change gives 1.03", "least_change_taken_as_resolved": "0.65 eV"}}, "failed": {"barrier for electrons": "an error in a change of 1.63 eV, against a bar of 0.50 and 1.60 for predicting no change"}}, "known_limit": "Against 12 measured cases on GaN and SiC, ten of this method's conduction edges were within about 0.8 eV, as often high as low. MgO's was about 3 eV too low, and that of an oxide of Al and Ti 1.5 eV too high. So a change in the barrier for electrons between insulators was no better than predicting none.", "caveats": ["By our own rule, a cell is partly crystallised if its cations' strongest Bragg peak is over half a perfect crystal's. Glassy ones have 0.15 to 0.4 of it, and some lie between.", "The hybrid's gaps of these glasses can miss those of real films by about 2 eV either way. Silica's is 9.9 eV against a measured 8.9 (Afanas'ev and Stesmans, 2000), and MgO's barriers on GaN are 2.3 eV for holes and 0.1 for electrons, against a measured 1.2 and 2.8 (Supardan and colleagues, 2019)."], "quench_ps": 14.1, "partly_crystallised": false, "strongest_bragg_peak_of_the_cations": 0.205, "barriers_ev": {"electrons": 2.173, "holes": 2.791}, "r2scan_gap_at_one_k_point_ev": 2.724, "largest_force_left_ev_angstrom": 0.324, "structure_from_learned_potential": {"lattice_angstrom": [[9.228, 5.328, 0.0], [-9.228, 5.328, 0.0], [0.0, 0.0, 47.122]], "sites_fractional": [["Si", 0.0038, 0.5009, 0.5809], ["Si", 0.1659, 0.8334, 0.5822], ["Si", 0.9956, 0.9963, 0.5817], ["Si", 0.165, 0.3406, 0.5827], ["Si", 0.3348, 0.6711, 0.5825], ["Si", 0.3361, 0.1697, 0.582], ["Si", 0.5032, 0.5046, 0.5795], ["Si", 0.663, 0.8303, 0.5802], ["Si", 0.5023, 0.0012, 0.5832], ["Si", 0.6599, 0.3308, 0.5805], ["Si", 0.8376, 0.6745, 0.5806], ["Si", 0.8318, 0.1714, 0.5827], ["C", 0.1675, 0.6678, 0.568], ["C", 0.3343, 0.0017, 0.5693], ["C", 0.1653, 0.1692, 0.5711], ["C", 0.334, 0.5026, 0.5686], ["C", 0.4999, 0.835, 0.5679], ["C", 0.4984, 0.3359, 0.5672], ["C", 0.6698, 0.6689, 0.5667], ["C", 0.8308, 0.0012, 0.5693], ["C", 0.6653, 0.1682, 0.568], ["C", 0.833, 0.5011, 0.5703], ["C", 0.0021, 0.8363, 0.567], ["C", 0.9995, 0.3343, 0.5676], ["Si", 0.1671, 0.6669, 0.5283], ["Si", 0.3336, 0.0001, 0.5288], ["Si", 0.1663, 0.1671, 0.5291], ["Si", 0.3329, 0.5005, 0.5284], ["Si", 0.4996, 0.8337, 0.5282], ["Si", 0.4994, 0.3333, 0.5276], ["Si", 0.6674, 0.6674, 0.5273], ["Si", 0.8326, 0.0002, 0.5286], ["Si", 0.6662, 0.1664, 0.5283], ["Si", 0.8335, 0.5001, 0.5286], ["Si", 0.0006, 0.834, 0.5277], ["Si", 1.0, 0.3335, 0.5281], ["C", 0.1667, 0.5, 0.5149], ["C", 0.3333, 0.8333, 0.5149], ["C", 0.1667, 1.0, 0.5149], ["C", 0.3333, 0.3333, 0.5149], ["C", 0.5, 0.6667, 0.5149], ["C", 0.5, 0.1667, 0.5149], ["C", 0.6667, 0.5, 0.5149], ["C", 0.8333, 0.8333, 0.5149], ["C", 0.6667, 1.0, 0.5149], ["C", 0.8333, 0.3333, 0.5149], ["C", 0.0, 0.6667, 0.5149], ["C", 0.0, 0.1667, 0.5149], ["Si", 0.1667, 0.5, 0.4747], ["Si", 0.3333, 0.8333, 0.4747], ["Si", 0.1667, 1.0, 0.4747], ["Si", 0.3333, 0.3333, 0.4747], ["Si", 0.5, 0.6667, 0.4747], ["Si", 0.5, 0.1667, 0.4747], ["Si", 0.6667, 0.5, 0.4747], ["Si", 0.8333, 0.8333, 0.4747], ["Si", 0.6667, 1.0, 0.4747], ["Si", 0.8333, 0.3333, 0.4747], ["Si", 0.0, 0.6667, 0.4747], ["Si", 0.0, 0.1667, 0.4747], ["C", 0.1667, 0.6667, 0.4613], ["C", 0.3333, 0.0, 0.4613], ["C", 0.1667, 0.1667, 0.4613], ["C", 0.3333, 0.5, 0.4613], ["C", 0.5, 0.8333, 0.4613], ["C", 0.5, 0.3333, 0.4613], ["C", 0.6667, 0.6667, 0.4613], ["C", 0.8333, 0.0, 0.4613], ["C", 0.6667, 0.1667, 0.4613], ["C", 0.8333, 0.5, 0.4613], ["C", 0.0, 0.8333, 0.4613], ["C", 0.0, 0.3333, 0.4613], ["Si", 0.1667, 0.6667, 0.4212], ["Si", 0.3333, 0.0, 0.4212], ["Si", 0.1667, 0.1667, 0.4212], ["Si", 0.3333, 0.5, 0.4212], ["Si", 0.5, 0.8333, 0.4212], ["Si", 0.5, 0.3333, 0.4212], ["Si", 0.6667, 0.6667, 0.4212], ["Si", 0.8333, 0.0, 0.4212], ["Si", 0.6667, 0.1667, 0.4212], ["Si", 0.8333, 0.5, 0.4212], ["Si", 0.0, 0.8333, 0.4212], ["Si", 0.0, 0.3333, 0.4212], ["C", 1.0, 0.5, 0.408], ["C", 0.1667, 0.8333, 0.408], ["C", 0.0, 0.0, 0.408], ["C", 0.1667, 0.3333, 0.408], ["C", 0.3333, 0.6667, 0.408], ["C", 0.3333, 0.1667, 0.408], ["C", 0.5, 0.5, 0.408], ["C", 0.6667, 0.8333, 0.408], ["C", 0.5, 1.0, 0.408], ["C", 0.6667, 0.3333, 0.408], ["C", 0.8333, 0.6667, 0.408], ["C", 0.8333, 0.1667, 0.408], ["Si", 1.0, 0.5, 0.3678], ["Si", 0.1667, 0.8333, 0.3678], ["Si", 0.0, 0.0, 0.3678], ["Si", 0.1667, 0.3333, 0.3678], ["Si", 0.3333, 0.6667, 0.3678], ["Si", 0.3333, 0.1667, 0.3678], ["Si", 0.5, 0.5, 0.3678], ["Si", 0.6667, 0.8333, 0.3678], ["Si", 0.5, 1.0, 0.3678], ["Si", 0.6667, 0.3333, 0.3678], ["Si", 0.8333, 0.6667, 0.3678], ["Si", 0.8333, 0.1667, 0.3678], ["C", 0.1667, 0.6667, 0.3544], ["C", 0.3333, 0.0, 0.3544], ["C", 0.1667, 0.1667, 0.3544], ["C", 0.3333, 0.5, 0.3544], ["C", 0.5, 0.8333, 0.3544], ["C", 0.5, 0.3333, 0.3544], ["C", 0.6667, 0.6667, 0.3544], ["C", 0.8333, 0.0, 0.3544], ["C", 0.6667, 0.1667, 0.3544], ["C", 0.8333, 0.5, 0.3544], ["C", 0.0, 0.8333, 0.3544], ["C", 0.0, 0.3333, 0.3544], ["H", 0.1667, 0.6667, 0.3317], ["H", 0.3333, 0.0, 0.3317], ["H", 0.1667, 0.1667, 0.3317], ["H", 0.3333, 0.5, 0.3317], ["H", 0.5, 0.8333, 0.3317], ["H", 0.5, 0.3333, 0.3317], ["H", 0.6667, 0.6667, 0.3317], ["H", 0.8333, 0.0, 0.3317], ["H", 0.6667, 0.1667, 0.3317], ["H", 0.8333, 0.5, 0.3317], ["H", 0.0, 0.8333, 0.3317], ["H", 0.0, 0.3333, 0.3317], ["Si", 0.9951, 0.494, 0.9988], ["Si", 0.1592, 0.8298, 0.999], ["Si", 0.0021, 0.0054, 0.003], ["Si", 0.1641, 0.3304, 0.0017], ["Si", 0.3327, 0.6657, 0.9984], ["Si", 0.3369, 0.1711, 0.0013], ["Si", 0.4975, 0.4953, 0.0015], ["Si", 0.6641, 0.8312, 0.9978], ["Si", 0.4987, 0.0019, 0.9984], ["Si", 0.6734, 0.3333, 0.0002], ["Si", 0.8367, 0.6693, 0.0004], ["Si", 0.8316, 0.1686, 0.001], ["C", 0.1639, 0.6643, 0.0116], ["C", 0.3298, 0.9983, 0.0118], ["C", 0.1699, 0.1684, 0.0151], ["C", 0.3318, 0.4984, 0.0133], ["C", 0.4993, 0.8344, 0.0119], ["C", 0.505, 0.3335, 0.0139], ["C", 0.6652, 0.6652, 0.0122], ["C", 0.8303, 0.999, 0.0129], ["C", 0.6637, 0.1642, 0.0141], ["C", 0.8348, 0.5022, 0.0137], ["C", 0.9993, 0.8364, 0.0143], ["C", 0.0, 0.3328, 0.0143], ["Si", 0.1659, 0.6659, 0.0525], ["Si", 0.3327, 0.9992, 0.0528], ["Si", 0.1675, 0.1671, 0.0544], ["Si", 0.3328, 0.5, 0.0535], ["Si", 0.5002, 0.834, 0.0525], ["Si", 0.5015, 0.3335, 0.0538], ["Si", 0.6664, 0.6665, 0.053], ["Si", 0.8318, 0.9995, 0.0533], ["Si", 0.6657, 0.1658, 0.0536], ["Si", 0.8338, 0.5004, 0.0534], ["Si", 0.0001, 0.8337, 0.0539], ["Si", 0.0001, 0.3337, 0.0538], ["C", 0.1667, 0.5, 0.0667], ["C", 0.3333, 0.8333, 0.0667], ["C", 0.1667, 1.0, 0.0667], ["C", 0.3333, 0.3333, 0.0667], ["C", 0.5, 0.6667, 0.0667], ["C", 0.5, 0.1667, 0.0667], ["C", 0.6667, 0.5, 0.0667], ["C", 0.8333, 0.8333, 0.0667], ["C", 0.6667, 1.0, 0.0667], ["C", 0.8333, 0.3333, 0.0667], ["C", 0.0, 0.6667, 0.0667], ["C", 0.0, 0.1667, 0.0667], ["Si", 0.1667, 0.5, 0.1069], ["Si", 0.3333, 0.8333, 0.1069], ["Si", 0.1667, 1.0, 0.1069], ["Si", 0.3333, 0.3333, 0.1069], ["Si", 0.5, 0.6667, 0.1069], ["Si", 0.5, 0.1667, 0.1069], ["Si", 0.6667, 0.5, 0.1069], ["Si", 0.8333, 0.8333, 0.1069], ["Si", 0.6667, 1.0, 0.1069], ["Si", 0.8333, 0.3333, 0.1069], ["Si", 0.0, 0.6667, 0.1069], ["Si", 0.0, 0.1667, 0.1069], ["C", 0.1667, 0.6667, 0.1202], ["C", 0.3333, 0.0, 0.1202], ["C", 0.1667, 0.1667, 0.1202], ["C", 0.3333, 0.5, 0.1202], ["C", 0.5, 0.8333, 0.1202], ["C", 0.5, 0.3333, 0.1202], ["C", 0.6667, 0.6667, 0.1202], ["C", 0.8333, 0.0, 0.1202], ["C", 0.6667, 0.1667, 0.1202], ["C", 0.8333, 0.5, 0.1202], ["C", 0.0, 0.8333, 0.1202], ["C", 0.0, 0.3333, 0.1202], ["Si", 0.1667, 0.6667, 0.1603], ["Si", 0.3333, 0.0, 0.1603], ["Si", 0.1667, 0.1667, 0.1603], ["Si", 0.3333, 0.5, 0.1603], ["Si", 0.5, 0.8333, 0.1603], ["Si", 0.5, 0.3333, 0.1603], ["Si", 0.6667, 0.6667, 0.1603], ["Si", 0.8333, 0.0, 0.1603], ["Si", 0.6667, 0.1667, 0.1603], ["Si", 0.8333, 0.5, 0.1603], ["Si", 0.0, 0.8333, 0.1603], ["Si", 0.0, 0.3333, 0.1603], ["C", 1.0, 0.5, 0.1735], ["C", 0.1667, 0.8333, 0.1735], ["C", 0.0, 0.0, 0.1735], ["C", 0.1667, 0.3333, 0.1735], ["C", 0.3333, 0.6667, 0.1735], ["C", 0.3333, 0.1667, 0.1735], ["C", 0.5, 0.5, 0.1735], ["C", 0.6667, 0.8333, 0.1735], ["C", 0.5, 1.0, 0.1735], ["C", 0.6667, 0.3333, 0.1735], ["C", 0.8333, 0.6667, 0.1735], ["C", 0.8333, 0.1667, 0.1735], ["Si", 1.0, 0.5, 0.2137], ["Si", 0.1667, 0.8333, 0.2137], ["Si", 0.0, 0.0, 0.2137], ["Si", 0.1667, 0.3333, 0.2137], ["Si", 0.3333, 0.6667, 0.2137], ["Si", 0.3333, 0.1667, 0.2137], ["Si", 0.5, 0.5, 0.2137], ["Si", 0.6667, 0.8333, 0.2137], ["Si", 0.5, 1.0, 0.2137], ["Si", 0.6667, 0.3333, 0.2137], ["Si", 0.8333, 0.6667, 0.2137], ["Si", 0.8333, 0.1667, 0.2137], ["C", 0.1667, 0.6667, 0.2271], ["C", 0.3333, 0.0, 0.2271], ["C", 0.1667, 0.1667, 0.2271], ["C", 0.3333, 0.5, 0.2271], ["C", 0.5, 0.8333, 0.2271], ["C", 0.5, 0.3333, 0.2271], ["C", 0.6667, 0.6667, 0.2271], ["C", 0.8333, 0.0, 0.2271], ["C", 0.6667, 0.1667, 0.2271], ["C", 0.8333, 0.5, 0.2271], ["C", 0.0, 0.8333, 0.2271], ["C", 0.0, 0.3333, 0.2271], ["H", 0.1667, 0.6667, 0.2498], ["H", 0.3333, 0.0, 0.2498], ["H", 0.1667, 0.1667, 0.2498], ["H", 0.3333, 0.5, 0.2498], ["H", 0.5, 0.8333, 0.2498], ["H", 0.5, 0.3333, 0.2498], ["H", 0.6667, 0.6667, 0.2498], ["H", 0.8333, 0.0, 0.2498], ["H", 0.6667, 0.1667, 0.2498], ["H", 0.8333, 0.5, 0.2498], ["H", 0.0, 0.8333, 0.2498], ["H", 0.0, 0.3333, 0.2498], ["O", 0.1199, 0.5959, 0.7638], ["Y", 0.1171, 0.8238, 0.7472], ["B", 0.5935, 0.4261, 0.868], ["B", 0.996, 0.7745, 0.9507], ["O", 0.0145, 0.0362, 0.9679], ["O", 0.0231, 0.392, 0.7331], ["O", 0.8594, 0.112, 0.9073], ["O", 0.9843, 0.8206, 0.9254], ["Y", 0.4573, 0.5304, 0.7672], ["B", 0.8278, 0.9865, 0.7992], ["O", 0.1701, 0.1854, 0.6893], ["O", 0.3153, 0.3082, 0.7427], ["O", 0.4812, 0.7759, 0.6958], ["O", 0.3972, 0.4561, 0.6812], ["O", 0.6532, 0.5983, 0.7441], ["B", 0.4908, 0.259, 0.9096], ["O", 0.9614, 0.4587, 0.9651], ["O", 0.8286, 0.9958, 0.6978], ["Y", 0.0069, 0.9606, 0.6966], ["O", 0.0841, 0.1437, 0.7649], ["B", 0.5294, 0.0696, 0.9371], ["O", 0.4797, 0.4687, 0.966], ["B", 0.6599, 0.9397, 0.7574], ["O", 0.5138, 0.4294, 0.801], ["O", 0.8221, 0.3032, 0.9251], ["O", 0.834, 0.1899, 0.6163], ["Y", 0.7524, 0.2631, 0.6502], ["O", 0.9526, 0.8273, 0.6574], ["O", 0.351, 0.6404, 0.8476], ["O", 0.0204, 0.4981, 0.6165], ["O", 0.7074, 0.6586, 0.8145], ["O", 0.9001, 0.7883, 0.735], ["O", 0.841, 0.4913, 0.6698], ["B", 0.0837, 0.4543, 0.7578], ["O", 0.5158, 0.0018, 0.6172], ["Y", 0.7795, 0.3258, 0.7417], ["O", 0.1589, 0.3704, 0.6172], ["B", 0.268, 0.5989, 0.8722], ["B", 0.9285, 0.8357, 0.6297], ["O", 0.1538, 0.3016, 0.9665], ["B", 0.3093, 0.6263, 0.8199], ["O", 0.0828, 0.3254, 0.8933], ["B", 0.5893, 0.6566, 0.6276], ["O", 0.3384, 0.6766, 0.6167], ["O", 0.1169, 0.5272, 0.8679], ["O", 0.669, 0.0494, 0.6719], ["B", 0.6196, 0.5065, 0.8187], ["O", 0.9754, 0.966, 0.6162], ["B", 0.2039, 0.173, 0.7475], ["O", 0.1364, 0.4989, 0.6582], ["O", 0.8342, 0.1926, 0.967], ["O", 0.3299, 0.6212, 0.8975], ["B", 0.4262, 0.3332, 0.9529], ["O", 0.6997, 0.0768, 0.7486], ["O", 0.6659, 0.8213, 0.9632], ["B", 0.1582, 0.6734, 0.79], ["B", 0.0087, 0.204, 0.9076], ["B", 0.0871, 0.1695, 0.954], ["O", 0.5409, 0.8202, 0.7447], ["B", 0.5348, 0.5427, 0.6743], ["O", 0.9176, 0.1426, 0.798], ["B", 0.7646, 0.7756, 0.8316], ["O", 0.3641, 0.1895, 0.6166], ["O", 0.1267, 0.8183, 0.9648], ["O", 0.6587, 0.7459, 0.9061], ["O", 0.6425, 0.7934, 0.6153], ["O", 0.5275, 0.5261, 0.6145], ["B", 0.7838, 0.6512, 0.7335], ["B", 0.0339, 0.216, 0.7797], ["B", 0.4925, 0.2392, 0.6307], ["O", 0.508, 0.2257, 0.6585], ["O", 0.1622, 0.6001, 0.8142], ["B", 0.0236, 0.385, 0.8746], ["O", 0.4675, 0.1359, 0.9229], ["Y", 0.1619, 0.3832, 0.6953], ["O", 0.5765, 0.5345, 0.8802], ["O", 0.904, 0.2403, 0.6822], ["O", 0.8483, 0.7001, 0.6156], ["Y", 0.456, 0.6279, 0.9316], ["O", 0.351, 0.2043, 0.9667], ["O", 0.1932, 0.0519, 0.735], ["O", 0.1483, 0.8199, 0.6159], ["O", 0.6321, 0.0502, 0.9229], ["O", 0.6973, 0.3276, 0.9661], ["O", 0.6314, 0.5034, 0.685], ["Y", 0.9416, 0.3825, 0.8176], ["O", 0.5857, 0.6642, 0.6566], ["Y", 0.5452, 0.0017, 0.7129], ["O", 0.3397, 0.6574, 0.9647], ["B", 0.6619, 0.6827, 0.8812], ["O", 0.2994, 0.8451, 0.6701], ["B", 0.1158, 0.4574, 0.6307], ["O", 0.8192, 0.3817, 0.7839], ["O", 0.7242, 0.911, 0.7796], ["B", 0.2417, 0.8383, 0.6961], ["Y", 0.8404, 0.9028, 0.9304], ["O", 0.8457, 0.9174, 0.8213], ["O", 0.549, 0.2997, 0.8832], ["O", 0.576, 0.2199, 0.7174], ["O", 0.3489, 0.5827, 0.7294], ["B", 0.7679, 0.1619, 0.9179], ["B", 0.8313, 0.3271, 0.9555], ["O", 0.8627, 0.6939, 0.966], ["Y", 0.0631, 0.6844, 0.6524], ["O", 0.1715, 0.8027, 0.7899], ["B", 0.8101, 0.0943, 0.6839], ["O", 0.4899, 0.0124, 0.9638], ["O", 0.7525, 0.7708, 0.8605], ["O", 0.0925, 0.3674, 0.7801], ["O", 0.3153, 0.8847, 0.7212], ["O", 0.6289, 0.3153, 0.6155], ["O", 0.3884, 0.6352, 0.7978], ["O", 0.8151, 0.5474, 0.7179], ["O", 0.0768, 0.1511, 0.925], ["O", 0.8997, 0.3074, 0.8605], ["B", 0.451, 0.7166, 0.7218], ["O", 0.0944, 0.7822, 0.6981], ["B", 0.7671, 0.5174, 0.6896], ["Y", 0.481, 0.8337, 0.6488], ["Y", 0.4063, 0.2621, 0.6992], ["O", 0.4493, 0.3465, 0.9244], ["O", 0.6522, 0.4428, 0.8418]]}, "structure_after_r2scan": {"lattice_angstrom": [[9.228, 5.328, 0.0], [-9.228, 5.328, 0.0], [0.0, 0.0, 47.122]], "sites_fractional": [["Si", 0.0041, 0.4993, 0.5809], ["Si", 0.1659, 0.8317, 0.5822], ["Si", 0.9962, 0.9951, 0.582], ["Si", 0.1655, 0.3386, 0.5824], ["Si", 0.3348, 0.6691, 0.5823], ["Si", 0.3368, 0.1678, 0.5821], ["Si", 0.503, 0.5021, 0.5793], ["Si", 0.6631, 0.8277, 0.5803], ["Si", 0.503, 0.9995, 0.583], ["Si", 0.6608, 0.3294, 0.5806], ["Si", 0.8379, 0.6728, 0.5807], ["Si", 0.8323, 0.1699, 0.5825], ["C", 0.1675, 0.6665, 0.568], ["C", 0.3344, 0.9999, 0.5693], ["C", 0.166, 0.1676, 0.5713], ["C", 0.3343, 0.5009, 0.5685], ["C", 0.5006, 0.8334, 0.568], ["C", 0.4988, 0.3341, 0.5673], ["C", 0.67, 0.6671, 0.5667], ["C", 0.831, 0.9994, 0.5696], ["C", 0.6659, 0.1669, 0.5679], ["C", 0.8334, 0.4998, 0.5705], ["C", 0.0024, 0.8351, 0.5671], ["C", 0.9998, 0.3329, 0.5676], ["Si", 0.1672, 0.6667, 0.5283], ["Si", 0.3336, 0.9997, 0.5289], ["Si", 0.1665, 0.1667, 0.5291], ["Si", 0.333, 0.5002, 0.5283], ["Si", 0.4999, 0.8335, 0.5282], ["Si", 0.4995, 0.3329, 0.5277], ["Si", 0.6676, 0.6671, 0.5274], ["Si", 0.8324, 0.9998, 0.5287], ["Si", 0.6662, 0.1662, 0.5283], ["Si", 0.8335, 0.4999, 0.5286], ["Si", 0.0005, 0.8337, 0.5278], ["Si", 0.0001, 0.3333, 0.5281], ["C", 0.1667, 0.5, 0.5149], ["C", 0.3333, 0.8333, 0.5149], ["C", 0.1667, 1.0, 0.5149], ["C", 0.3333, 0.3333, 0.5149], ["C", 0.5, 0.6667, 0.5149], ["C", 0.5, 0.1667, 0.5149], ["C", 0.6667, 0.5, 0.5149], ["C", 0.8333, 0.8333, 0.5149], ["C", 0.6667, 1.0, 0.5149], ["C", 0.8333, 0.3333, 0.5149], ["C", 0.0, 0.6667, 0.5149], ["C", 0.0, 0.1667, 0.5149], ["Si", 0.1667, 0.5, 0.4747], ["Si", 0.3333, 0.8333, 0.4747], ["Si", 0.1667, 1.0, 0.4747], ["Si", 0.3333, 0.3333, 0.4747], ["Si", 0.5, 0.6667, 0.4747], ["Si", 0.5, 0.1667, 0.4747], ["Si", 0.6667, 0.5, 0.4747], ["Si", 0.8333, 0.8333, 0.4747], ["Si", 0.6667, 1.0, 0.4747], ["Si", 0.8333, 0.3333, 0.4747], ["Si", 0.0, 0.6667, 0.4747], ["Si", 0.0, 0.1667, 0.4747], ["C", 0.1667, 0.6667, 0.4613], ["C", 0.3333, 0.0, 0.4613], ["C", 0.1667, 0.1667, 0.4613], ["C", 0.3333, 0.5, 0.4613], ["C", 0.5, 0.8333, 0.4613], ["C", 0.5, 0.3333, 0.4613], ["C", 0.6667, 0.6667, 0.4613], ["C", 0.8333, 0.0, 0.4613], ["C", 0.6667, 0.1667, 0.4613], ["C", 0.8333, 0.5, 0.4613], ["C", 0.0, 0.8333, 0.4613], ["C", 0.0, 0.3333, 0.4613], ["Si", 0.1667, 0.6667, 0.4212], ["Si", 0.3333, 0.0, 0.4212], ["Si", 0.1667, 0.1667, 0.4212], ["Si", 0.3333, 0.5, 0.4212], ["Si", 0.5, 0.8333, 0.4212], ["Si", 0.5, 0.3333, 0.4212], ["Si", 0.6667, 0.6667, 0.4212], ["Si", 0.8333, 0.0, 0.4212], ["Si", 0.6667, 0.1667, 0.4212], ["Si", 0.8333, 0.5, 0.4212], ["Si", 0.0, 0.8333, 0.4212], ["Si", 0.0, 0.3333, 0.4212], ["C", 1.0, 0.5, 0.408], ["C", 0.1667, 0.8333, 0.408], ["C", 0.0, 0.0, 0.408], ["C", 0.1667, 0.3333, 0.408], ["C", 0.3333, 0.6667, 0.408], ["C", 0.3333, 0.1667, 0.408], ["C", 0.5, 0.5, 0.408], ["C", 0.6667, 0.8333, 0.408], ["C", 0.5, 1.0, 0.408], ["C", 0.6667, 0.3333, 0.408], ["C", 0.8333, 0.6667, 0.408], ["C", 0.8333, 0.1667, 0.408], ["Si", 1.0, 0.5, 0.3678], ["Si", 0.1667, 0.8333, 0.3678], ["Si", 0.0, 0.0, 0.3678], ["Si", 0.1667, 0.3333, 0.3678], ["Si", 0.3333, 0.6667, 0.3678], ["Si", 0.3333, 0.1667, 0.3678], ["Si", 0.5, 0.5, 0.3678], ["Si", 0.6667, 0.8333, 0.3678], ["Si", 0.5, 1.0, 0.3678], ["Si", 0.6667, 0.3333, 0.3678], ["Si", 0.8333, 0.6667, 0.3678], ["Si", 0.8333, 0.1667, 0.3678], ["C", 0.1667, 0.6667, 0.3544], ["C", 0.3333, 0.0, 0.3544], ["C", 0.1667, 0.1667, 0.3544], ["C", 0.3333, 0.5, 0.3544], ["C", 0.5, 0.8333, 0.3544], ["C", 0.5, 0.3333, 0.3544], ["C", 0.6667, 0.6667, 0.3544], ["C", 0.8333, 0.0, 0.3544], ["C", 0.6667, 0.1667, 0.3544], ["C", 0.8333, 0.5, 0.3544], ["C", 0.0, 0.8333, 0.3544], ["C", 0.0, 0.3333, 0.3544], ["H", 0.1667, 0.6667, 0.3317], ["H", 0.3333, 0.0, 0.3317], ["H", 0.1667, 0.1667, 0.3317], ["H", 0.3333, 0.5, 0.3317], ["H", 0.5, 0.8333, 0.3317], ["H", 0.5, 0.3333, 0.3317], ["H", 0.6667, 0.6667, 0.3317], ["H", 0.8333, 0.0, 0.3317], ["H", 0.6667, 0.1667, 0.3317], ["H", 0.8333, 0.5, 0.3317], ["H", 0.0, 0.8333, 0.3317], ["H", 0.0, 0.3333, 0.3317], ["Si", 0.9949, 0.4936, 0.9988], ["Si", 0.1596, 0.8289, 0.9992], ["Si", 0.0018, 0.0049, 0.0026], ["Si", 0.1633, 0.3296, 0.0015], ["Si", 0.3321, 0.6654, 0.9987], ["Si", 0.3363, 0.1705, 0.0011], ["Si", 0.4969, 0.4948, 0.0012], ["Si", 0.6631, 0.8299, 0.9978], ["Si", 0.4988, 0.0005, 0.9988], ["Si", 0.6728, 0.3326, 0.9999], ["Si", 0.8367, 0.6697, 0.0002], ["Si", 0.8312, 0.1679, 0.001], ["C", 0.1637, 0.6637, 0.0117], ["C", 0.3299, 0.9981, 0.0116], ["C", 0.1694, 0.1676, 0.0148], ["C", 0.3315, 0.4978, 0.0131], ["C", 0.4992, 0.8336, 0.0121], ["C", 0.5046, 0.3332, 0.0136], ["C", 0.6651, 0.6645, 0.012], ["C", 0.83, 0.998, 0.0125], ["C", 0.6636, 0.1638, 0.0141], ["C", 0.8344, 0.5024, 0.0134], ["C", 0.9997, 0.8364, 0.0141], ["C", 0.9998, 0.3323, 0.0143], ["Si", 0.1657, 0.6656, 0.0526], ["Si", 0.3325, 0.9992, 0.0528], ["Si", 0.1673, 0.1668, 0.0543], ["Si", 0.3326, 0.4996, 0.0534], ["Si", 0.5002, 0.8338, 0.0526], ["Si", 0.5016, 0.3334, 0.0537], ["Si", 0.6663, 0.6662, 0.053], ["Si", 0.8317, 0.9993, 0.0532], ["Si", 0.6657, 0.1658, 0.0536], ["Si", 0.8335, 0.5005, 0.0533], ["Si", 0.0001, 0.8338, 0.0538], ["Si", 0.0002, 0.3337, 0.0537], ["C", 0.1667, 0.5, 0.0667], ["C", 0.3333, 0.8333, 0.0667], ["C", 0.1667, 1.0, 0.0667], ["C", 0.3333, 0.3333, 0.0667], ["C", 0.5, 0.6667, 0.0667], ["C", 0.5, 0.1667, 0.0667], ["C", 0.6667, 0.5, 0.0667], ["C", 0.8333, 0.8333, 0.0667], ["C", 0.6667, 1.0, 0.0667], ["C", 0.8333, 0.3333, 0.0667], ["C", 0.0, 0.6667, 0.0667], ["C", 0.0, 0.1667, 0.0667], ["Si", 0.1667, 0.5, 0.1069], ["Si", 0.3333, 0.8333, 0.1069], ["Si", 0.1667, 1.0, 0.1069], ["Si", 0.3333, 0.3333, 0.1069], ["Si", 0.5, 0.6667, 0.1069], ["Si", 0.5, 0.1667, 0.1069], ["Si", 0.6667, 0.5, 0.1069], ["Si", 0.8333, 0.8333, 0.1069], ["Si", 0.6667, 1.0, 0.1069], ["Si", 0.8333, 0.3333, 0.1069], ["Si", 0.0, 0.6667, 0.1069], ["Si", 0.0, 0.1667, 0.1069], ["C", 0.1667, 0.6667, 0.1202], ["C", 0.3333, 0.0, 0.1202], ["C", 0.1667, 0.1667, 0.1202], ["C", 0.3333, 0.5, 0.1202], ["C", 0.5, 0.8333, 0.1202], ["C", 0.5, 0.3333, 0.1202], ["C", 0.6667, 0.6667, 0.1202], ["C", 0.8333, 0.0, 0.1202], ["C", 0.6667, 0.1667, 0.1202], ["C", 0.8333, 0.5, 0.1202], ["C", 0.0, 0.8333, 0.1202], ["C", 0.0, 0.3333, 0.1202], ["Si", 0.1667, 0.6667, 0.1603], ["Si", 0.3333, 0.0, 0.1603], ["Si", 0.1667, 0.1667, 0.1603], ["Si", 0.3333, 0.5, 0.1603], ["Si", 0.5, 0.8333, 0.1603], ["Si", 0.5, 0.3333, 0.1603], ["Si", 0.6667, 0.6667, 0.1603], ["Si", 0.8333, 0.0, 0.1603], ["Si", 0.6667, 0.1667, 0.1603], ["Si", 0.8333, 0.5, 0.1603], ["Si", 0.0, 0.8333, 0.1603], ["Si", 0.0, 0.3333, 0.1603], ["C", 1.0, 0.5, 0.1735], ["C", 0.1667, 0.8333, 0.1735], ["C", 0.0, 0.0, 0.1735], ["C", 0.1667, 0.3333, 0.1735], ["C", 0.3333, 0.6667, 0.1735], ["C", 0.3333, 0.1667, 0.1735], ["C", 0.5, 0.5, 0.1735], ["C", 0.6667, 0.8333, 0.1735], ["C", 0.5, 1.0, 0.1735], ["C", 0.6667, 0.3333, 0.1735], ["C", 0.8333, 0.6667, 0.1735], ["C", 0.8333, 0.1667, 0.1735], ["Si", 1.0, 0.5, 0.2137], ["Si", 0.1667, 0.8333, 0.2137], ["Si", 0.0, 0.0, 0.2137], ["Si", 0.1667, 0.3333, 0.2137], ["Si", 0.3333, 0.6667, 0.2137], ["Si", 0.3333, 0.1667, 0.2137], ["Si", 0.5, 0.5, 0.2137], ["Si", 0.6667, 0.8333, 0.2137], ["Si", 0.5, 1.0, 0.2137], ["Si", 0.6667, 0.3333, 0.2137], ["Si", 0.8333, 0.6667, 0.2137], ["Si", 0.8333, 0.1667, 0.2137], ["C", 0.1667, 0.6667, 0.2271], ["C", 0.3333, 0.0, 0.2271], ["C", 0.1667, 0.1667, 0.2271], ["C", 0.3333, 0.5, 0.2271], ["C", 0.5, 0.8333, 0.2271], ["C", 0.5, 0.3333, 0.2271], ["C", 0.6667, 0.6667, 0.2271], ["C", 0.8333, 0.0, 0.2271], ["C", 0.6667, 0.1667, 0.2271], ["C", 0.8333, 0.5, 0.2271], ["C", 0.0, 0.8333, 0.2271], ["C", 0.0, 0.3333, 0.2271], ["H", 0.1667, 0.6667, 0.2498], ["H", 0.3333, 0.0, 0.2498], ["H", 0.1667, 0.1667, 0.2498], ["H", 0.3333, 0.5, 0.2498], ["H", 0.5, 0.8333, 0.2498], ["H", 0.5, 0.3333, 0.2498], ["H", 0.6667, 0.6667, 0.2498], ["H", 0.8333, 0.0, 0.2498], ["H", 0.6667, 0.1667, 0.2498], ["H", 0.8333, 0.5, 0.2498], ["H", 0.0, 0.8333, 0.2498], ["H", 0.0, 0.3333, 0.2498], ["O", 0.1363, 0.5732, 0.7628], ["Y", 0.1374, 0.8197, 0.7468], ["B", 0.6096, 0.4125, 0.8685], ["B", 0.9992, 0.7741, 0.9505], ["O", 0.0142, 0.0355, 0.967], ["O", 0.0213, 0.3663, 0.7335], ["O", 0.8627, 0.1065, 0.9083], ["O", 0.9885, 0.8184, 0.9246], ["Y", 0.4642, 0.5273, 0.7678], ["B", 0.8477, 0.9697, 0.7971], ["O", 0.1766, 0.1758, 0.6922], ["O", 0.3538, 0.3011, 0.7454], ["O", 0.4929, 0.7655, 0.6953], ["O", 0.4046, 0.4382, 0.6792], ["O", 0.6709, 0.5927, 0.7485], ["B", 0.4951, 0.251, 0.9103], ["O", 0.961, 0.458, 0.965], ["O", 0.8357, 0.9935, 0.6994], ["Y", 0.0126, 0.9524, 0.6975], ["O", 0.1273, 0.1276, 0.7681], ["B", 0.5306, 0.0634, 0.9377], ["O", 0.4799, 0.4689, 0.9653], ["B", 0.6612, 0.9177, 0.7597], ["O", 0.5465, 0.4634, 0.8058], ["O", 0.8243, 0.2992, 0.9249], ["O", 0.8349, 0.1883, 0.6161], ["Y", 0.7557, 0.2581, 0.6503], ["O", 0.9605, 0.8264, 0.6576], ["O", 0.3352, 0.5987, 0.8486], ["O", 0.022, 0.4958, 0.6167], ["O", 0.7909, 0.648, 0.8189], ["O", 0.9158, 0.7803, 0.7364], ["O", 0.846, 0.4852, 0.6715], ["B", 0.0961, 0.4288, 0.7576], ["O", 0.5174, 0.9988, 0.6171], ["Y", 0.7882, 0.3109, 0.7459], ["O", 0.1602, 0.3675, 0.617], ["B", 0.2572, 0.5769, 0.8733], ["B", 0.9333, 0.8345, 0.6299], ["O", 0.1536, 0.3008, 0.9663], ["B", 0.2988, 0.5985, 0.8207], ["O", 0.0786, 0.3011, 0.887], ["B", 0.5952, 0.6496, 0.6278], ["O", 0.3383, 0.6737, 0.6165], ["O", 0.105, 0.518, 0.8697], ["O", 0.6792, 0.0436, 0.6715], ["B", 0.6615, 0.5105, 0.821], ["O", 0.9773, 0.9643, 0.6165], ["B", 0.2421, 0.165, 0.7495], ["O", 0.1419, 0.4973, 0.6579], ["O", 0.8338, 0.1916, 0.967], ["O", 0.3216, 0.6057, 0.8984], ["B", 0.4303, 0.3328, 0.9526], ["O", 0.6962, 0.0551, 0.7524], ["O", 0.6627, 0.8177, 0.963], ["B", 0.1678, 0.6486, 0.7885], ["B", 0.0125, 0.1963, 0.9059], ["B", 0.0897, 0.1697, 0.9535], ["O", 0.5498, 0.7989, 0.7449], ["B", 0.5444, 0.5305, 0.6743], ["O", 0.9334, 0.1173, 0.7926], ["B", 0.8054, 0.7716, 0.8314], ["O", 0.3666, 0.1852, 0.6168], ["O", 0.1271, 0.8142, 0.9648], ["O", 0.6613, 0.7341, 0.9045], ["O", 0.642, 0.7869, 0.6158], ["O", 0.5281, 0.5207, 0.6142], ["B", 0.7984, 0.6422, 0.7364], ["B", 0.0622, 0.1988, 0.779], ["B", 0.4951, 0.2342, 0.6307], ["O", 0.5121, 0.2189, 0.6586], ["O", 0.1552, 0.5754, 0.8143], ["B", 0.0165, 0.3691, 0.8716], ["O", 0.4647, 0.1261, 0.9235], ["Y", 0.1663, 0.372, 0.6933], ["O", 0.5965, 0.5267, 0.8777], ["O", 0.9198, 0.2313, 0.6788], ["O", 0.8494, 0.699, 0.6159], ["Y", 0.4573, 0.6338, 0.9326], ["O", 0.3511, 0.2046, 0.9663], ["O", 0.2309, 0.0493, 0.7343], ["O", 0.1481, 0.8175, 0.6159], ["O", 0.6343, 0.046, 0.9232], ["O", 0.6966, 0.3255, 0.9656], ["O", 0.6407, 0.5005, 0.6888], ["Y", 0.9103, 0.4586, 0.8275], ["O", 0.5994, 0.6523, 0.6567], ["Y", 0.5643, 0.99, 0.7136], ["O", 0.3385, 0.6583, 0.9649], ["B", 0.6703, 0.6758, 0.8794], ["O", 0.3062, 0.8368, 0.6692], ["B", 0.1184, 0.455, 0.6304], ["O", 0.8359, 0.3915, 0.7872], ["O", 0.7246, 0.8851, 0.7817], ["B", 0.2538, 0.8299, 0.6956], ["Y", 0.8384, 0.8911, 0.9312], ["O", 0.8798, 0.9045, 0.8187], ["O", 0.5565, 0.2873, 0.8838], ["O", 0.5957, 0.2102, 0.7176], ["O", 0.3591, 0.5662, 0.728], ["B", 0.7712, 0.1571, 0.9187], ["B", 0.8323, 0.3257, 0.9555], ["O", 0.8633, 0.6999, 0.9654], ["Y", 0.0683, 0.6808, 0.6521], ["O", 0.1854, 0.7804, 0.7886], ["B", 0.8218, 0.089, 0.683], ["O", 0.4917, 0.0063, 0.9641], ["O", 0.7539, 0.769, 0.8583], ["O", 0.1249, 0.3488, 0.7771], ["O", 0.3311, 0.8702, 0.7204], ["O", 0.6312, 0.312, 0.6158], ["O", 0.3853, 0.6239, 0.7989], ["O", 0.8246, 0.5355, 0.7207], ["O", 0.0879, 0.158, 0.9243], ["O", 0.8926, 0.3025, 0.8574], ["B", 0.4602, 0.7013, 0.7208], ["O", 0.1071, 0.7788, 0.6983], ["B", 0.7747, 0.5086, 0.6924], ["Y", 0.4869, 0.8307, 0.6474], ["Y", 0.4181, 0.2495, 0.7001], ["O", 0.4599, 0.3442, 0.9242], ["O", 0.6793, 0.4236, 0.8429]]}, "definitions": "The barrier for holes is the channel's valence edge less the insulator's, and that for electrons is the insulator's conduction edge less the channel's. By our own rule, the glass's valence edge passes over one filled level for every 20 anions, which in oxides usually puts it 0.2 to 0.7 eV under the highest, and with nitrogen can put it further. Its conduction edge passes over up to as many empty levels that are spread over fewer than ten atoms.", "run_times": ["r²SCAN and HSE06 on the channel's crystal (8 atoms): 8 s on 16 vCPUs (Intel Xeon).", "melt, quench and vibrations of the glass with PET-MAD, 6 runs (125 atoms): 1,434 to 1,742 s each on 4 vCPUs (Intel Xeon).", "r²SCAN relaxation of the glass in the DFT code, 6 runs (125 atoms): 213 to 490 s each on 16 vCPUs (AMD EPYC, Intel Xeon).", "levels of the glass in the DFT code, once with HSE06 and twice with dielectric-dependent PBE0, 6 runs (125 atoms): 249 to 910 s each on 16 vCPUs (AMD EPYC, Intel Xeon).", "melt and quench of the insulator on the channel with PET-MAD, 10 runs (290 atoms): 879 to 3,133 s each on 16 vCPUs (AMD EPYC, Intel Xeon).", "r²SCAN relaxation of the stack in the DFT code, 10 runs (386 atoms): 173 to 389 s each on 16 vCPUs (AMD EPYC, Intel Xeon)."]}